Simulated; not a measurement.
{"material": "amorphous Nd₀.₆Sc₀.₄O₁.₀₉N₀.₂₇ on GaN", "family": "amorphous insulators on GaN and silicon carbide", "design": {"channel": "GaN", "host": "Nd", "guest": "Sc", "share": 0.4, "nitrogen": 0.2}, "what": "one cell of amorphous Nd₀.₆Sc₀.₄O₁.₀₉N₀.₂₇", "formula": "Nd25Sc17N12O45", "method": "Quenched from the melt with the learned potential PET-MAD, which also gave the vibrations, and relaxed with its cell in r²SCAN (our DFT code). The gap with vibrations is from one snapshot, so its difference from the gap at rest is noisy. A gap is at Γ. It passes over one filled level for every 20 anions, and up to as many empty ones that are spread over fewer than ten atoms. The optical permittivity is from r²SCAN in VASP.", "check_against_measurements": {"summary": "Barriers for holes were compared with 18 photoemission values from three groups, mostly of simple oxides on GaN. A change of insulator within one group's values was 0.63 eV off, against 1.03 eV for predicting no change, but among the metal oxides alone it was hardly better than predicting no change. Barriers for electrons failed the same check (1.6 eV off, no better than no change), and oxynitrides, the interface's own dipole and the other properties are unchecked.", "properties": {"barrier for holes": {"bar": "missed, with an error in a change of 0.63 eV, where 0.5 was allowed and predicting no change gives 1.03", "least_change_taken_as_resolved": "0.65 eV"}}, "failed": {"barrier for electrons": "an error in a change of 1.63 eV, against a bar of 0.50 and 1.60 for predicting no change"}}, "known_limit": "Against 12 measured cases on GaN and SiC, ten of this method's conduction edges were within about 0.8 eV, as often high as low. MgO's was about 3 eV too low, and that of an oxide of Al and Ti 1.5 eV too high. So a change in the barrier for electrons between insulators was no better than predicting none. Where our DFT code holds a lanthanide's 4f shell in the core, it uses pslibrary's PAW files with an added f projector. That projector was set by agreement with VASP, so a repeat in VASP isn't wholly independent.", "caveats": ["The learned potential treated Nd as La. DFT has Nd with its 4f shell in the core, so the edges leave out any 4f levels.", "By our own rule, a cell is partly crystallised if its cations' strongest Bragg peak is over half a perfect crystal's. Glassy ones have 0.15 to 0.4 of it, and some lie between.", "The hybrid's gaps of these glasses can miss those of real films by about 2 eV either way. Silica's is 9.9 eV against a measured 8.9 (Afanas'ev and Stesmans, 2000), and MgO's barriers on GaN are 2.3 eV for holes and 0.1 for electrons, against a measured 1.2 and 2.8 (Supardan and colleagues, 2019)."], "quench_ps": 13.8, "partly_crystallised": false, "density_g_cm3": 5.565, "optical_permittivity_zz": 4.843, "gap_ev": {"r2scan": 2.541, "hse06": 3.264, "dielectric_dependent_pbe0": 3.68, "dielectric_dependent_pbe0_with_vibrations": 3.536}, "cations": {"Nd": {"anions_around": 6.16, "median_bond_angstrom": 2.437}, "Sc": {"anions_around": 5.294, "median_bond_angstrom": 2.11}}, "largest_force_left_ev_angstrom": 0.032, "structure_from_learned_potential": {"lattice_angstrom": [[11.837, 0.0, 0.0], [0.0, 11.837, 0.0], [0.0, 0.0, 11.837]], "sites_fractional": [["O", 0.2838, 0.9193, 0.1633], ["Sc", 0.8401, 0.4098, 0.1619], ["N", 0.0769, 0.6904, 0.6638], ["O", 0.8224, 0.6429, 0.945], ["Nd", 0.6886, 0.5118, 0.8782], ["Sc", 0.7307, 0.7051, 0.0821], ["N", 0.0561, 0.424, 0.1441], ["Nd", 0.3962, 0.7407, 0.1723], ["O", 0.9564, 0.0313, 0.9964], ["O", 0.9924, 0.5111, 0.8308], ["Nd", 0.037, 0.2546, 0.0211], ["O", 0.6372, 0.8543, 0.9942], ["Sc", 0.2866, 0.6416, 0.9578], ["O", 0.8458, 0.84, 0.1033], ["N", 0.3257, 0.6081, 0.7918], ["Nd", 0.3688, 0.199, 0.4131], ["Nd", 0.9264, 0.8214, 0.5279], ["Nd", 0.5943, 0.2709, 0.6434], ["N", 0.1995, 0.2113, 0.5547], ["Nd", 0.5539, 0.0116, 0.1724], ["O", 0.8301, 0.5456, 0.6303], ["O", 0.5563, 0.3674, 0.9391], ["Sc", 0.52, 0.7627, 0.9121], ["Nd", 0.1377, 0.9371, 0.02], ["N", 0.8787, 0.8835, 0.3502], ["O", 0.1101, 0.8503, 0.4507], ["O", 0.7011, 0.5264, 0.4366], ["O", 0.7153, 0.0684, 0.0779], ["O", 0.6772, 0.3669, 0.2031], ["Sc", 0.9089, 0.7413, 0.2539], ["Sc", 0.1672, 0.8621, 0.2839], ["O", 0.4817, 0.5422, 0.3021], ["Nd", 0.1675, 0.6636, 0.4888], ["N", 0.5844, 0.6169, 0.0228], ["N", 0.4728, 0.8322, 0.7498], ["N", 0.3618, 0.7909, 0.9771], ["O", 0.0953, 0.0159, 0.2393], ["O", 0.1569, 0.9907, 0.8134], ["O", 0.8331, 0.3775, 0.9916], ["Sc", 0.6565, 0.58, 0.6031], ["Nd", 0.8927, 0.6869, 0.7711], ["Nd", 0.9505, 0.0381, 0.789], ["Nd", 0.2266, 0.4572, 0.2312], ["O", 0.8602, 0.4054, 0.3374], ["O", 0.0718, 0.7571, 0.1845], ["N", 0.5289, 0.6665, 0.5086], ["Sc", 0.7068, 0.8684, 0.3622], ["O", 0.6854, 0.0314, 0.3171], ["Nd", 0.6486, 0.9218, 0.7147], ["Sc", 0.4535, 0.4914, 0.4769], ["O", 0.0187, 0.4185, 0.5198], ["O", 0.6527, 0.6703, 0.7503], ["O", 0.9578, 0.6538, 0.4076], ["O", 0.8433, 0.8694, 0.8128], ["O", 0.7231, 0.7252, 0.2666], ["O", 0.9452, 0.0112, 0.5942], ["O", 0.5303, 0.8348, 0.297], ["Nd", 0.7109, 0.2278, 0.9535], ["Nd", 0.1082, 0.0495, 0.464], ["O", 0.7253, 0.8684, 0.5329], ["O", 0.9429, 0.1354, 0.3849], ["O", 0.1296, 0.6911, 0.9103], ["Nd", 0.0029, 0.5873, 0.0341], ["O", 0.7493, 0.0697, 0.8421], ["O", 0.2893, 0.7457, 0.338], ["Sc", 0.6874, 0.3659, 0.3754], ["O", 0.7412, 0.329, 0.771], ["Nd", 0.0199, 0.2956, 0.3316], ["Sc", 0.1793, 0.3787, 0.5617], ["O", 0.5241, 0.3369, 0.4444], ["Sc", 0.6007, 0.645, 0.3541], ["O", 0.6142, 0.0806, 0.6044], ["O", 0.9145, 0.2353, 0.1693], ["Sc", 0.2589, 0.0928, 0.2035], ["Sc", 0.1433, 0.5732, 0.7694], ["N", 0.3262, 0.5395, 0.0933], ["Nd", 0.5142, 0.454, 0.117], ["O", 0.747, 0.2786, 0.5096], ["Nd", 0.4001, 0.4206, 0.8059], ["O", 0.8538, 0.5881, 0.159], ["O", 0.1969, 0.4011, 0.7265], ["O", 0.1915, 0.1248, 0.0452], ["O", 0.0226, 0.2263, 0.8148], ["O", 0.4278, 0.1432, 0.2149], ["Nd", 0.263, 0.8254, 0.7684], ["Nd", 0.8895, 0.0351, 0.2076], ["Sc", 0.4503, 0.6756, 0.6719], ["Nd", 0.7829, 0.0876, 0.4903], ["O", 0.2235, 0.2567, 0.2838], ["Nd", 0.2228, 0.1805, 0.7506], ["Sc", 0.8828, 0.5183, 0.4638], ["O", 0.2823, 0.4724, 0.4598], ["N", 0.2998, 0.0191, 0.3919], ["O", 0.3127, 0.7535, 0.5883], ["Sc", 0.784, 0.9419, 0.9748], ["Nd", 0.4084, 0.8627, 0.4573], ["O", 0.4043, 0.2398, 0.7343], ["Nd", 0.9232, 0.3699, 0.7167], ["N", 0.5194, 0.4786, 0.6543]]}, "structure_after_r2scan": {"lattice_angstrom": [[11.175, 0.407, -0.129], [0.407, 11.918, 0.207], [-0.129, 0.207, 11.801]], "sites_fractional": [["O", 0.3223, 0.9445, 0.1704], ["Sc", 0.8283, 0.4016, 0.1599], ["N", 0.0809, 0.7054, 0.6591], ["O", 0.8014, 0.6549, 0.9387], ["Nd", 0.6772, 0.5086, 0.8848], ["Sc", 0.7192, 0.6966, 0.0819], ["N", 0.0431, 0.3949, 0.1361], ["Nd", 0.3961, 0.7283, 0.1773], ["O", 0.942, 0.0248, 0.9942], ["O", 0.9672, 0.5148, 0.8055], ["Nd", 0.0256, 0.2401, 0.014], ["O", 0.6143, 0.8574, 0.0059], ["Sc", 0.2649, 0.6437, 0.9652], ["O", 0.8286, 0.8288, 0.1232], ["N", 0.3209, 0.6117, 0.802], ["Nd", 0.3981, 0.1699, 0.4412], ["Nd", 0.9397, 0.8206, 0.5384], ["Nd", 0.6052, 0.2693, 0.6582], ["N", 0.2103, 0.1963, 0.566], ["Nd", 0.5427, 0.9943, 0.1775], ["O", 0.8532, 0.6025, 0.5817], ["O", 0.5501, 0.3689, 0.9452], ["Sc", 0.4968, 0.774, 0.9182], ["Nd", 0.1694, 0.943, 0.0258], ["N", 0.9004, 0.8768, 0.3513], ["O", 0.1194, 0.8617, 0.4587], ["O", 0.6992, 0.4932, 0.4455], ["O", 0.6987, 0.058, 0.0699], ["O", 0.6648, 0.3563, 0.2054], ["Sc", 0.9492, 0.7508, 0.2485], ["Sc", 0.2007, 0.8995, 0.3012], ["O", 0.4871, 0.5487, 0.2985], ["Nd", 0.1929, 0.6721, 0.4851], ["N", 0.5598, 0.6226, 0.0357], ["N", 0.4721, 0.8384, 0.7515], ["N", 0.3231, 0.8003, 0.9744], ["O", 0.1051, 0.064, 0.2587], ["O", 0.1505, 0.9932, 0.8123], ["O", 0.825, 0.3871, 0.9797], ["Sc", 0.6835, 0.5495, 0.6071], ["Nd", 0.865, 0.6978, 0.7637], ["Nd", 0.9378, 0.0475, 0.7924], ["Nd", 0.1903, 0.4738, 0.2525], ["O", 0.863, 0.3993, 0.3284], ["O", 0.0906, 0.8323, 0.1771], ["N", 0.5422, 0.6551, 0.5127], ["Sc", 0.7261, 0.8491, 0.3674], ["O", 0.6878, 0.0128, 0.3147], ["Nd", 0.6244, 0.9502, 0.7105], ["Sc", 0.4626, 0.4854, 0.476], ["O", 0.0206, 0.4086, 0.5026], ["O", 0.6572, 0.6513, 0.7426], ["O", 0.0398, 0.6156, 0.3469], ["O", 0.8102, 0.8901, 0.8163], ["O", 0.7904, 0.6827, 0.3462], ["O", 0.9422, 0.0028, 0.6017], ["O", 0.5633, 0.8023, 0.2865], ["Nd", 0.7058, 0.2262, 0.9785], ["Nd", 0.1051, 0.054, 0.4777], ["O", 0.7177, 0.8778, 0.5391], ["O", 0.9211, 0.1289, 0.381], ["O", 0.0958, 0.6659, 0.9095], ["Nd", 0.9755, 0.5446, 0.0045], ["O", 0.7262, 0.1392, 0.8045], ["O", 0.3091, 0.7585, 0.3468], ["Sc", 0.6974, 0.3435, 0.3833], ["O", 0.7401, 0.4112, 0.7196], ["Nd", 0.0208, 0.2713, 0.3138], ["Sc", 0.1891, 0.3678, 0.5459], ["O", 0.5288, 0.3261, 0.4545], ["Sc", 0.6168, 0.6342, 0.3611], ["O", 0.5667, 0.0898, 0.5707], ["O", 0.8822, 0.222, 0.1482], ["Sc", 0.2694, 0.1251, 0.2092], ["Sc", 0.1331, 0.574, 0.7619], ["N", 0.2971, 0.5543, 0.1165], ["Nd", 0.4961, 0.4561, 0.1241], ["O", 0.7638, 0.2592, 0.5289], ["Nd", 0.3898, 0.4154, 0.8007], ["O", 0.8373, 0.5755, 0.1488], ["O", 0.187, 0.4027, 0.7128], ["O", 0.2042, 0.1384, 0.0435], ["O", 0.0151, 0.227, 0.8089], ["O", 0.442, 0.1493, 0.2351], ["Nd", 0.2461, 0.8209, 0.7551], ["Nd", 0.891, 0.0278, 0.2104], ["Sc", 0.4674, 0.6637, 0.6783], ["Nd", 0.7702, 0.0733, 0.4876], ["O", 0.2321, 0.2747, 0.3115], ["Nd", 0.2288, 0.1731, 0.758], ["Sc", 0.8916, 0.5394, 0.4206], ["O", 0.2814, 0.4835, 0.4585], ["N", 0.3109, 0.0051, 0.4031], ["O", 0.3299, 0.7555, 0.5914], ["Sc", 0.7778, 0.927, 0.9873], ["Nd", 0.4407, 0.8505, 0.4692], ["O", 0.4176, 0.2297, 0.7552], ["Nd", 0.9345, 0.3721, 0.6852], ["N", 0.503, 0.4711, 0.6561]]}, "run_times": ["r²SCAN and HSE06 on the channel's crystal in our DFT code (4 atoms): 11 s on 16 vCPUs (Intel Xeon).", "melt, quench and vibrations of the glass with PET-MAD, 6 runs (99 atoms): 1,910 to 2,175 s each on 4 vCPUs (AMD EPYC).", "r²SCAN relaxation of the glass in our DFT code, 6 runs (99 atoms): 373 to 821 s each on 16 vCPUs (Intel Xeon).", "levels of the glass in our DFT code, once with HSE06 and twice with dielectric-dependent PBE0, 6 runs (99 atoms): 440 to 670 s each on 16 vCPUs (Intel Xeon).", "melt and quench of the insulator on the channel with PET-MAD, 10 runs (282 atoms): 551 to 1,430 s each on 16 vCPUs (AMD EPYC, Intel Xeon).", "r²SCAN relaxation of the stack in our DFT code, 10 runs (372 atoms): 757 to 1,486 s each on 16 vCPUs (Intel Xeon)."]}